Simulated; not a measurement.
{"formula": "Rb2MgU2S6", "space_group": "C2/m", "property": "magnetic ground state among collinear orders", "method": {"name": "r²SCAN+rVV10", "program": "dft", "known_error": "On compounds of Ce, Yb and the actinides in our tests, it told rightly whether a magnet has a net moment or is an antiferromagnet in 29 of 41, and gave moments to 30 of 43 that have no magnetic order. Its competing phases and elements may have used any of our builds. Put on one zero, their energies agreed within 0.13 meV per atom in nine of ten, but about one magnetic run in fifty ended in another state."}, "notes": ["The moments are spins alone, and a site's is that within a sphere whose radius is about 0.4 of its atom's shortest bond.", "A label such as S1 counts that element's sites, in the structure's order.", "The values with spin–orbit coupling rest on a further run, with no atom moved and the spins started along c. All the others leave it out. A small change in an actinide's spin doesn't show that the coupling matters little.", "The polarisation is averaged over about 0.1 eV.", "A partly filled 5f shell has several states in r²SCAN, and a calculation can end in one that is up to 0.1 eV per atom above the lowest, with another gap and another ranking of the magnetic orders.", "The moments on uranium are the spins alone, without the orbital moment, which opposes the spin and is usually as large or larger. The real moments on uranium, and their order, may be quite different, or they may vanish.", "r²SCAN+rVV10 can give a metal moments that are too large, or that the real one lacks, and can choose the wrong order."], "caution": "Some of these results are doubtful; see the notes after them.", "values": {"magnetic_order": "ferromagnetic", "kind_of_order_is_decided_in_this_method": false, "net_moment_μB_per_formula_unit": 4.0, "magnetisation_T": 0.15, "site_moments_μB": {"U": 1.92, "S1": -0.06, "S2": -0.07}, "spin_polarisation_at_fermi_level_percent": 100, "whole_band_gap_of_the_insulating_spin_eV": 3.25, "with_spin_orbit": {"sizes_of_spin_moments_μB": {"U": 1.78}, "net_spin_moment_μB_per_formula_unit": 3.77}, "without_it_on_the_same_k_points": {"sizes_of_spin_moments_μB": {"U": 1.92}, "net_spin_moment_μB_per_formula_unit": 4.0}, "list_of_orders": [{"order": "parallel spins", "energy_meV_per_magnetic_atom": 0}, {"order": "spins opposed in none of the U–U pairs at 3.93 Å, none at 3.96 Å and all at 8.07 Å", "energy_meV_per_magnetic_atom": 0.0}, {"order": "spins opposed in none of the U–U pairs at 3.93 Å, half at 3.96 Å and none at 8.07 Å", "energy_meV_per_magnetic_atom": 12.9}, {"order": "spins opposed in none of the U–U pairs at 3.93 Å, half at 3.96 Å and all at 8.07 Å", "energy_meV_per_magnetic_atom": 12.9}, {"order": "spins opposed in all of the U–U pairs at 3.93 Å, none at 3.96 Å and none at 8.07 Å", "energy_meV_per_magnetic_atom": 22}]}, "structure": {"cell": {"a": 6.844, "b": 11.862, "c": 8.067, "beta": 106.15}, "sites": [["Rb", "4g", 0, 0.1636, 0], ["Mg", "2c", 0, 0, 0.5], ["U", "4h", 0, 0.3342, 0.5], ["S", "4i", 0.2669, 0, 0.3168], ["S", "8j", 0.2275, 0.1677, 0.6876]], "relaxed_in": "r²SCAN+rVV10", "starting_structure": "a calculated one from the Alexandria database"}, "ground_state": {"method": "r²SCAN+rVV10", "program": "dft", "energy_above_hull_meV_per_atom": 26}, "notes_on_the_results": {"notes": ["By their coarse meshes of k-points, the list's energies can be several meV off.", "The magnetic order is undecided, since the lowest states are too close to rank with confidence. One of them has opposed spins and no net moment, and the values are for another.", "This is the lowest state found from 14 collinear starts. The list's distances and energies, per U, are from rougher runs with fewer k-points, on the structure relaxed from parallel spins. With the full k-points, and relaxed only where that promised a gain, the best other state lies within 0.1 meV per U of it. The list leaves out further states, from +17.1 up.", "It is a half-metal, with its gap in the minority spin. r²SCAN puts the filled 5f levels of uranium too high and the empty ones too low, which can close a gap, and then makes its magnetic order and spin polarisation unreliable.", "The ground state's bands, in r²SCAN+rVV10, touch or overlap only slightly, and that functional can close a real gap."]}}